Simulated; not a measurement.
{"formula": "Tb4Rh7Sb6", "space_group": "Im-3m", "property": "orbital make-up of the electronic states", "method": {"name": "r²SCAN, with Löwdin's projections of the states", "program": "our DFT code", "known_error": "In our tests on 61 crystals, our DFT code and VASP agreed within 0.05 eV on a centre and 1 point on a share nine times in ten, but another choice of orbitals often changes a share by 10 to 60% of itself, and typically moves a centre by 0.1 eV, or by 0.3 for an early metal's d and 0.7 for a metal's p."}, "notes": ["Our DFT code projects the states on free atoms' orbitals, made orthogonal by Löwdin's method, and our own script averages over energy, so counts and shares are approximate.", "A shell's centre is the mean energy of the middle 80% of its filled states, over all its element's atoms, and its marks are the means around their 10% and 90% points. Its count includes its share of the bonds, so a formally empty shell has one too.", "Energies are from the Fermi level, and states are counted down to −12 eV, or −17 for Tb 5d, Sb 5s and Sb 5p. A shell may have gaps between its marks, so its centre is a mean and needn't be a level. Weight in a distant band can pull a mark far out, and the centre too.", "Densities of states are of both spins, and are converged to about 5%, except beside narrow peaks and in dips. Those at the Fermi level are averaged over about 0.1 eV, so beside a steep edge they take in its tail.", "The rest of the states lies in shells that aren't named, such as most elements' outer s, or in no orbital, as between the atoms. Most metals' empty p shells aren't projected on, so their neighbours' counts and shares take in part of that weight.", "The d shell of Tb is wide enough to take in part of the neighbours' states, so its weight in the filled states and at the Fermi level can be too high.", "These states are calculated without spin–orbit coupling, which would split Sb 5p.", "The remaining notes are on the crystal's structure and ground state.", "Tb is calculated as trivalent, with its 4f electrons held in the core, so their moment and levels are left out. Its PAW file is pslibrary's, regenerated with an added f projector that was set by agreement with VASP.", "The ground state's values with spin–orbit coupling are our DFT code's without it, plus the changes that VASP finds in r²SCAN, since our DFT code can't add it with our PAW files that hold 4f electrons in the core."], "structure": {"cell": {"a": 8.75}, "sites": [["Tb", "8c", 0.25, 0.25, 0.25], ["Rh", "2a", 0, 0, 0], ["Rh", "12d", 0.25, 0, 0.5], ["Sb", "12e", 0.3184, 0, 0]], "relaxed_in": "r²SCAN", "starting_structure": "a calculated one from the Materials Project"}, "values": {"filled_shells": {"Tb 5d": {"electrons_per_atom": 2.2, "centre_eV": -3.22, "lower_mark_eV": null, "upper_mark_eV": -0.7}, "Rh 4d": {"electrons_per_atom": 8.4, "centre_eV": -2.82, "lower_mark_eV": -4.8, "upper_mark_eV": -1.3}, "Sb 5s": {"electrons_per_atom": 1.5, "centre_eV": -10.53, "lower_mark_eV": -11.7, "upper_mark_eV": -6.3}, "Sb 5p": {"electrons_per_atom": 3.4, "centre_eV": -4.15, "lower_mark_eV": -6.0, "upper_mark_eV": -1.5}}, "states_at_the_fermi_level_per_eV_per_atom": 0.47, "mean_states_per_eV_per_atom_in_ranges_from_the_fermi_level": {"−1.5 to 0 eV": 0.45, "−0.3 to 0 eV": 0.38, "0 to 0.3 eV": 0.56, "0 to 1.5 eV": 0.48}, "shares_at_the_fermi_level_percent": {"Rh 4d": 55, "Tb 5d": 19, "Sb 5p": 19, "Sb 5s": 4, "the rest": 3}, "states_at_the_fermi_level_per_eV_per_atom_of_its_element": {"Tb 5d": 0.39, "Rh 4d": 0.63, "Sb 5s": 0.048, "Sb 5p": 0.25}}, "ground_state": {"method": "r²SCAN", "program": "our DFT code", "energy_above_hull_meV_per_atom": 0, "magnetic_order_without_4f_moments": "none"}, "notes_on_the_results": {"notes": ["Part of Tb 5d lies far down, among the s bands, which pull its lower mark down to −8.0 eV, so that isn't given as a value.", "Within 1.5 eV of the Fermi level the density of states, per eV and atom and averaged over about 0.1 eV, is highest (0.85) at +0.55 eV. It stays above half of that from −0.08 to +0.72 eV. Within 1.5 eV of the Fermi level it is lowest (0.17) at +1.25 eV."]}, "run_times": {"this_property": ["Our DFT code, r²SCAN single point with density of states (17 atoms, 6×6×6 k-mesh, 11×11×11 k-mesh for the density of states): 25 s on 16 vCPUs (AMD EPYC)."]}}